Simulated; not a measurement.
{"formula": "Cr16SiC4", "space_group": "C2/m", "property": "relaxed structure and formation energy", "method": {"name": "r²SCAN", "program": "dft", "known_error": "On magnetic metals in our tests, it missed measured formation enthalpies by 0.08 eV per atom and volumes by 2% on average. Its competing phases and elements may have used any of our builds. Put on one zero, their energies agreed within 0.13 meV per atom in nine of ten, but about one magnetic run in fifty ended in another state."}, "notes": ["A learned potential took the relaxation's first steps, and DFT finished it. No distortion of lower symmetry was looked for, except any that an order of spins or orbitals brings, so the crystal may be unstable against one.", "The hull is built from a list of measured and predicted phases of these elements, in the same method. Most of those were relaxed by a learned potential and then loosely by DFT, which in a few left the potential's cell as it was.", "In our tests the cohesive energies of 22 transition metals missed by 0.4 eV per atom on average, and a compound carries its elements' errors in proportion.", "The states at the Fermi level are averaged over about 0.1 eV.", "A label such as Cr1 counts that element's sites, in the structure's order.", "Our list of phases has no other structure of this formula, so none was compared.", "r²SCAN puts the magnetic metals Cr, Fe and Co too low in energy beside many of their compounds, so one that has been made can seem unstable, most of all where that element is among its competing phases. In our tests, the formation energies of CoSb, Co₂P, Zr₂Co, HfCo₂, FeGe, FeSi and Cr₃Si lay about 0.1 to 0.2 eV per atom above measured ones, but those of Pt's alloys with Cr or Fe (CrPt₃, FePt, FePt₃ and Fe₃Pt) lay about as far below.", "r²SCAN can give a metal moments that are too large, or that the real one lacks, and can choose the wrong order.", "r²SCAN's large moments on Cr made several metals' volumes over 5% too large in our tests."], "values": {"formation_energy_eV_per_atom": 0.069, "energy_above_hull_meV_per_atom": 102, "cohesive_energy_eV_per_atom": 4.26, "band_gap_eV": 0.0, "states_at_fermi_level_per_eV_per_atom": 0.58, "unenhanced_sommerfeld_coefficient_mJ_per_K2_per_mol_of_atoms": 1.38, "density_g_per_cm3": 6.66, "volume_Å3_per_atom": 10.78, "magnetic_order": "antiferromagnetic", "kind_of_order_is_decided_in_this_method": true, "net_moment_μB_per_formula_unit": 0.0, "dimensions_of_bonding": 3, "is_polar": false, "nearest_neighbours_Å": {"Cr–C": 2.02, "Cr–Si": 2.47}, "neighbours": {"Cr1": "2 C at 2.06 Å (139° apart) and 11 Cr at 2.38 to 2.84 Å", "Cr2": "2 C at 2.03 Å (123° apart), 1 Si at 2.60 Å and 11 Cr at 2.61 to 2.85 Å", "Cr3": "2 C at 2.16 Å (156° apart), 11 Cr at 2.47 to 3.06 Å and 1 Si at 2.65 Å", "Cr4": "2 C at 2.60 Å and 14 Cr at 2.64 to 3.06 Å", "Cr5 and Cr6": "2 C at 2.02 to 2.19 Å (C–Cr–C 106°), 10 Cr at 2.38 to 2.86 Å and 1 Si at 2.47 to 2.51 Å", "Si": "12 Cr at 2.47 to 2.65 Å [icosahedron]", "C": "8 Cr (7 at 2.02 to 2.19 and 1 at 2.60 Å)"}, "lowest_mixture_of_other_formulas": [{"formula": "Cr3C2", "space_group": "Pnma", "share_of_atoms": 0.476, "formation_energy_eV_per_atom": -0.004, "structure_is_from": "the Materials Project"}, {"formula": "Cr", "share_of_atoms": 0.333}, {"formula": "Cr3Si", "space_group": "Pm-3n", "share_of_atoms": 0.191, "formation_energy_eV_per_atom": -0.161, "structure_is_from": "the Materials Project"}], "energy_above_that_mixture_meV_per_atom": 102}, "structure": {"cell": {"a": 10.251, "b": 7.789, "c": 6.44, "beta": 118.33}, "sites": [["Cr", "4g", 0, 0.321, 0], ["Cr", "4i", 0.116, 0, 0.2183], ["Cr", "4i", 0.2933, 0, 0.7165], ["Cr", "4i", 0.4027, 0, 0.2482], ["Cr", "8j", 0.116, 0.2715, 0.4552], ["Cr", "8j", 0.1455, 0.1562, 0.8744], ["Si", "2c", 0, 0, 0.5], ["C", "8j", 0.21, 0.2287, 0.2165]], "relaxed_in": "r²SCAN", "before_relaxation": {"source": "a guess, made by putting other elements into another crystal's structure, and relaxing or resizing it with learned potentials", "space_group": "C2/m", "cell": {"a": 10.26, "b": 7.456, "c": 6.455, "beta": 118.62}, "sites": [["Cr", "4g", 0, 0.3253, 0], ["Cr", "4i", 0.118, 0, 0.2318], ["Cr", "4i", 0.2803, 0, 0.7151], ["Cr", "4i", 0.3731, 0, 0.2324], ["Cr", "8j", 0.118, 0.2877, 0.4548], ["Cr", "8j", 0.1383, 0.1624, 0.8684], ["Si", "2c", 0, 0, 0.5], ["C", "8j", 0.2118, 0.2273, 0.2142]]}}, "notes_on_the_results": {"notes": ["The formation energy is relative to antiferromagnetic bcc Cr, diamond Si and graphite."]}, "run_times": {"relaxation_and_ground_state": ["The learned potential PET-OMat, first guess at the structure, which DFT may not use (21 atoms): 12 s on 4 vCPUs (AMD EPYC).", "r²SCAN single point, with its SCF unconverged (21 atoms, 48 k-points, spin-polarised): 4.5 min on 4 vCPUs (AMD EPYC).", "r²SCAN single point, 5 runs (21 atoms, spin-polarised): from 51 s to 7.7 min (both of those: 144 k-points, light settings) on 16 vCPUs (AMD EPYC), summing to 16 min.", "r²SCAN relaxation, 8 runs (spin-polarised): from 62 s (21 atoms, 144 k-points, 11 steps) to 14 min (21 atoms, 180 k-points, 27 steps) on 16 vCPUs (AMD EPYC), summing to 30 min.", "r²SCAN single point, 78 runs: from 7 s (21 atoms, 144 k-points, light settings) to 2.1 min (21 atoms, 480 k-points, spin-polarised) on 16 vCPUs, summing to 46 min.", "r²SCAN single point with band energies (42 atoms, 240 k-points, bands at 180 k-points, spin-polarised): 3.3 min on 16 vCPUs (AMD EPYC).", "Together these used 26 vCPU-hours."]}}